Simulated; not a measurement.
{"formula": "CuAlS2", "space_group": "I-42d", "property": "point defect", "of": {"defect": "S on Al's site"}, "method": {"name": "HSE06 supercell at one k-point, with the atoms held where r²SCAN left them after a search in PBEsol, and corrected for its size, with a higher spin's energy counted from its closed shell's by a second code", "program": "VASP 6.6.1, with our DFT code for the band gap and the permittivities, our DFT code for the energy of a higher spin against its closed shell, and pydefect 0.10.1 for the correction", "known_error": "This sort of defect wasn't checked systematically, but donors' levels deeper than 0.1 eV were 0.3 eV from measured ones on average, and anion vacancies' 0.5 eV. None of those checks against measurement had a state whose energy was counted from its closed shell's by a second code, as one is here."}, "notes": ["Charges from +3 to −3 were calculated, in a supercell of 48 atoms whose images lie 9.9 Å apart. There, at one mean-value k-point, away from Γ, VASP relaxed 26 defect structures with PBEsol, and then, with r²SCAN, the best at each charge that the defect held. A relaxation stops, often at its first step in the second functional, once it is predicted to gain under 4 meV more in the first or 8 meV in the second, and that gain is counted. One that runs out of steps may have up to 50 meV left. The size correction (after Kumagai and Oba) uses a static permittivity of 7.8 to 8.1 by axis.", "The remaining notes are on the crystal's structure and ground state.", "r²SCAN puts Cu's and Ag's filled d levels too high, so such a compound's gap is typically 0.6 to 1.1 eV too narrow, and can close."], "caution": "Some of these results are doubtful; see the notes after them.", "values": {"host_band_gap_eV": 3.16, "stable_charges": [1, 0, -1, -2, -3], "transition_levels": [{"charges": "+1/0", "above_valence_band_eV": 0.48, "below_conduction_band_eV": 2.68}, {"charges": "0/-1", "above_valence_band_eV": 1.12, "below_conduction_band_eV": 2.04}, {"charges": "-1/-2", "above_valence_band_eV": 1.71, "below_conduction_band_eV": 1.44}, {"charges": "-2/-3", "above_valence_band_eV": 2.37, "below_conduction_band_eV": 0.79}]}, "structure": {"cell": {"a": 5.294, "c": 10.478}, "sites": [["Cu", "4a", 0, 0, 0], ["Al", "4b", 0, 0, 0.5], ["S", "8d", 0.2568, 0.25, 0.125]], "relaxed_in": "r²SCAN", "starting_structure": "a measured one from the Crystallography Open Database"}, "ground_state": {"method": "r²SCAN", "program": "our DFT code", "energy_above_hull_meV_per_atom": 0, "magnetic_order": "none"}, "notes_on_the_results": {"notes": ["VASP then ran HSE06 on five of the defect's structures and on the perfect cell, with the atoms held. Those are the states that were stable in r²SCAN or might become so, and the hybrid hasn't tested any other charge. The valence-band top is the perfect cell's highest level, moved by r²SCAN's step from its k-point to the true top, and the gap of 3.2 eV is HSE06's by our DFT code.", "As the Fermi level rises through the gap, the defect's charge goes from +1 to 0, then −1, then −2, then −3. (+1/0) lies 0.48 eV above the valence-band top and 2.68 eV below the conduction-band bottom. (0/−1) lies 1.12 eV above the valence-band top and 2.04 eV below the conduction-band bottom. (−1/−2) lies 1.71 eV above the valence-band top and 1.44 eV below the conduction-band bottom. (−2/−3) lies 2.37 eV above the valence-band top and 0.79 eV below the conduction-band bottom.", "At a charge of +1, with two unpaired electrons and 63% of the atoms' spin on three S and two Cu, it has 2 S at 2.14 to 2.17 Å, where Al had 4 S at 2.26 Å, and lies 0.5 Å off the site. At a charge of 0, with one unpaired electron and 57% of the atoms' spin on two S and one Cu, it has 3 S at 2.19 to 2.42 Å, where Al had 4 S at 2.26 Å, and lies 0.7 Å off the site. At a charge of −1, it has 3 S at 2.12 to 2.56 Å, where Al had 4 S at 2.26 Å, and lies 1.0 Å off the site. At a charge of −2, with one unpaired electron and 37% of the atoms' spin on one S, it has 1 S at 2.11 Å and 1 Al at 2.34 Å, where Al had 4 S at 2.26 Å, and lies 1.3 Å off the site, and one S atom has moved 0.8 Å away from the defect's site. At a charge of −3, it has 2 S at 2.30 to 2.43 Å and 2 Al at 2.47 to 2.57 Å, where Al had 4 S at 2.26 Å, and lies 1.3 Å off the site.", "Where a closed shell's last filled and first empty orbitals lay close in energy and were at least partly localised, our DFT code relaxed it in r²SCAN both without spin and as a triplet. For the charge of +1, where they lay 0.19 eV apart, the triplet lies 0.79 eV higher than the closed shell once the spread carriers have moved with the band edges (0.03 eV lower before). So the spin at +1 is unsure in r²SCAN. For the charge of −1, where they lay 0.49 eV apart, the triplet lies 0.15 eV higher than the closed shell. So the spin at −1 is unsure in r²SCAN. Our DFT code then ran HSE06 on both spins, each held at its own structure in r²SCAN. The higher spin's energy is VASP's for the closed shell plus our DFT code's difference, and its atoms' spins are our DFT code's, by Hirshfeld's partition. In HSE06 the triplet at +1 is 0.38 eV lower than the closed shell, and takes its place. At the closed shell's structure instead, the triplet lies 0.02 eV higher than the closed shell. In HSE06 the triplet at −1 is 0.37 eV higher than the closed shell. No state with opposed spins and no net moment was sought.", "Each charge's spin was chosen in PBEsol, unless a triplet was run as above, and at a k-point that splits degenerate levels, so a higher one may be the true one. Only the nearest neighbours are listed, so longer bonds may be left out.", "HSE06 often makes so wide a gap too narrow, by a few tenths of an eV or, in the widest, by over 2 eV, so levels may lie further from one edge or both than is given, and one just inside the true gap may be missed."]}, "run_times": {"this_property": ["Our DFT code, r²SCAN single point (8 atoms, 75 k-points): 2 s on 4 vCPUs (AMD EPYC).", "Our DFT code, HSE06 single point with band energies (8 atoms, 75 k-points, bands at 2 k-points): 17 s on 16 vCPUs (AMD EPYC).", "Our DFT code, r²SCAN single point with band energies (8 atoms, 147 k-points, bands at 4 k-points): 3 s on 4 vCPUs (AMD EPYC).", "Our DFT code, r²SCAN DFPT Γ-point phonons, permittivity and Born charges with their ground state (8 atoms, 5×5×5 k-mesh, 6×6×6 k-mesh for the field's response in a reduced basis): 66 s on 16 vCPUs (AMD EPYC).", "pydefect, finite-size charge corrections, 43 runs: 2 to 4 s each on 4 vCPUs, summing to 96 s.", "Our DFT code, r²SCAN relaxation of a supercell's atoms, to compare its spins, 4 runs (48 atoms, 1 k-point): from 41 s (2 steps) to 5.6 min (spin-polarised, 8 steps) on 4 vCPUs (Intel Xeon), summing to 12 min.", "Our DFT code, HSE06 single point of a supercell, to compare its spins, 5 runs (48 atoms, 1 k-point): from 42 s to 82 s (spin-polarised) on 4 vCPUs (Intel Xeon), summing to 5.3 min.", "Its runs, timed or not, include those on the perfect crystal, and the semilocal search for the defect's structures."]}}